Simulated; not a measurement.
{"formula": "SrCuO2", "space_group": "Cmcm", "property": "shifts of the vibrations at Γ with pressure", "method": {"name": "harmonic modes at Γ, from force constants by displacements in r²SCAN, in cells with 2% less and more volume, with the shape and atoms relaxed, in the same magnetic order", "program": "The DFT code, with our own scripts for the modes and their slopes", "known_error": "We haven't tested a magnet's slopes against measurement, but in 14 insulators without moments, half of 62 measured slopes, all under 10 cm⁻¹ per GPa, were met within 0.4."}, "notes": ["A Grüneisen parameter is −d ln ν/d ln V, and a slope is that times the frequency over the bulk modulus, both at zero pressure and 0 K.", "In our tests, two codes' Grüneisen parameters differed by up to 0.15 for lines above 170 cm⁻¹, and mostly by up to 0.4 for those from 90 to 150, and none under 90 was compared. For a line near 90 cm⁻¹ that pressure softens fast, they were −5.9 and −4.4.", "Polar modes are taken at their transverse frequencies.", "The magnetic order lowers the symmetry, and so splits some lines. Their means are given.", "The remaining notes are on the crystal's structure and ground state.", "r²SCAN can choose the wrong magnetic order, or give one to a crystal that really has none."], "caution": "The crystal's structure or ground state is in some doubt; see the notes after the results.", "values": {"highest_mode_slope_cm-1_per_GPa": 4.2, "highest_mode_gruneisen_parameter": 0.68, "least_gruneisen_parameter_of_modes_from_50_cm-1": -1.6, "modes": [{"frequency_cm-1": 83, "symmetry": "B1g", "allowed_in": "Raman", "gruneisen_parameter": -1.6, "slope_cm-1_per_GPa": -1.5, "kinetic_energy_and_motion": "Sr 52%, Cu 31%, O 18%"}, {"frequency_cm-1": 186, "symmetry": "Ag", "allowed_in": "Raman", "gruneisen_parameter": 1.39, "slope_cm-1_per_GPa": 2.8, "kinetic_energy_and_motion": "Sr 98%"}, {"frequency_cm-1": 222, "symmetry": "B1g", "allowed_in": "Raman", "gruneisen_parameter": 1.71, "slope_cm-1_per_GPa": 4.2, "kinetic_energy_and_motion": "O 84%, Cu 16%"}, {"frequency_cm-1": 244, "symmetry": "B1g", "allowed_in": "Raman", "gruneisen_parameter": 0.87, "slope_cm-1_per_GPa": 2.3, "kinetic_energy_and_motion": "O 90%"}, {"frequency_cm-1": 257, "symmetry": "Ag", "allowed_in": "Raman", "gruneisen_parameter": 0.57, "slope_cm-1_per_GPa": 1.6, "kinetic_energy_and_motion": "Cu 82%, O 18%"}, {"frequency_cm-1": 308, "symmetry": "B3g", "allowed_in": "Raman", "gruneisen_parameter": 1.35, "slope_cm-1_per_GPa": 4.5, "kinetic_energy_and_motion": "O 79%, Cu 21%"}, {"frequency_cm-1": 533, "symmetry": "Ag", "allowed_in": "Raman", "gruneisen_parameter": 0.76, "slope_cm-1_per_GPa": 4.5, "kinetic_energy_and_motion": "O 99%; stretches Cu–O"}, {"frequency_cm-1": 565, "symmetry": "B3g", "allowed_in": "Raman", "gruneisen_parameter": 1.38, "slope_cm-1_per_GPa": 8.5, "kinetic_energy_and_motion": "O 91%; stretches Cu–O"}, {"frequency_cm-1": 568, "symmetry": "Ag", "allowed_in": "Raman", "gruneisen_parameter": 0.54, "slope_cm-1_per_GPa": 3.4, "kinetic_energy_and_motion": "O 83%, Cu 17%; stretches Cu–O"}, {"frequency_cm-1": 569, "symmetry": "B2u", "allowed_in": "infrared", "gruneisen_parameter": 0.68, "slope_cm-1_per_GPa": 4.2, "kinetic_energy_and_motion": "O 85%; stretches Cu–O"}], "other_modes_as_cm-1_and_gruneisen_parameter": [[116, 1.1], [139, 1.7], [147, 1.4], [148, 1.8], [174, 3.6], [193, 1.71], [211, 1.32], [293, 1.65], [301, 0.39], [504, 1.67], [507, 0.65]], "bulk_modulus_GPa": 91, "percent_change_of_axes_for_1_percent_of_volume": {"a": 0.64, "b": 0.11, "c": 0.24}}, "structure": {"cell": {"a": 3.591, "b": 16.222, "c": 3.913}, "sites": [["Sr", "4c", 0, 0.168, 0.25], ["Cu", "4c", 0, 0.4384, 0.25], ["O", "4c", 0, 0.321, 0.25], ["O", "4c", 0, 0.5553, 0.25]], "relaxed_in": "r²SCAN", "starting_structure": "a calculated one from the Materials Project"}, "measured": ["The measured highest infrared-active phonon that isn't an LO mode is 580 cm⁻¹, at room temperature, by infrared reflectivity, on a single crystal (Popović et al., arXiv:cond-mat/0010221, 2000).", "A measured frequency includes anharmonicity, which a harmonic one leaves out, and a mode that the measurement doesn't see can lie higher."], "ground_state": {"method": "r²SCAN", "program": "dft", "energy_above_hull_meV_per_atom": 0, "magnetic_order": "antiferromagnetic"}, "notes_on_the_results": {"notes": ["A separate calculation of its harmonic spectrum, by frozen waves, found no imaginary mode at its own wavevectors.", "The remaining notes are on the crystal's structure and ground state.", "Without a U, the gap in r²SCAN of a compound with moments on an open d shell can be several times too narrow."]}, "run_times": {"this_property": ["r²SCAN relaxation in a fixed cell, 9 runs (16 atoms, 196 k-points, spin-polarised): from 27 s (1 step) to 3.2 min (6 steps) on 16 vCPUs, summing to 16 min.", "r²SCAN finite-difference Γ-point phonons with their ground state, 3 runs (16 atoms, 120 k-points, spin-polarised): 18 to 34 min each on 16 vCPUs (AMD EPYC), summing to 71 min.", "Together these used 23 vCPU-hours."]}}